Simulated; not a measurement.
{"formula": "SrCu2Zn2", "space_group": "C2/c", "property": "orbital make-up of the electronic states", "method": {"name": "r²SCAN, with Löwdin's projections of the states", "program": "our DFT code", "known_error": "In our tests on 61 crystals, our DFT code and VASP agreed within 0.05 eV on a centre and 1 point on a share nine times in ten, but another choice of orbitals often changes a share by 10 to 60% of itself, and typically moves a centre by 0.1 eV, or by 0.3 for an early metal's d and 0.7 for a metal's p."}, "notes": ["Our DFT code projects the states on free atoms' orbitals, made orthogonal by Löwdin's method, and our own script averages over energy, so counts and shares are approximate.", "A shell's centre is the mean energy of the middle 80% of its filled states, over all its element's atoms, and its marks are the means around their 10% and 90% points. Its count includes its share of the bonds, so a formally empty shell has one too.", "In our tests against measurement (in arXiv:1505.05245 and arXiv:2007.11150), r²SCAN put the d states of Zn and Cd 1.6 to 3.2 eV too high.", "Energies are from the Fermi level, and states are counted down to −12 eV, or −17 for Zn 3d. A shell may have gaps between its marks, so its centre is a mean and needn't be a level. Weight in a distant band can pull a mark far out, and the centre too.", "Densities of states are of both spins, and are converged to about 5%, except beside narrow peaks and in dips. Those at the Fermi level are averaged over about 0.1 eV, so beside a steep edge they take in its tail.", "The empty d shell of Sr is projected on for the shares, and not for the counts.", "The d shell of Sr is wide enough to take in part of the neighbours' states, so its weight at the Fermi level can be too high."], "caution": "Some of these results are doubtful; see the notes after them.", "values": {"filled_shells": {"Cu 3d": {"electrons_per_atom": 9.8, "centre_eV": -3.21, "lower_mark_eV": -4.0, "upper_mark_eV": -2.5}, "Zn 3d": {"electrons_per_atom": 10.0, "centre_eV": -7.35, "lower_mark_eV": -7.6, "upper_mark_eV": -7.1}}, "states_at_the_fermi_level_per_eV_per_atom": 0.42, "mean_states_per_eV_per_atom_in_ranges_from_the_fermi_level": {"−1.5 to 0 eV": 0.37, "−0.3 to 0 eV": 0.45, "0 to 0.3 eV": 0.42, "0 to 1.5 eV": 0.45}, "shares_at_the_fermi_level_percent": {"Sr 4d": 30, "Cu 3d": 7, "Zn 3d": 1, "the rest": 62}, "states_at_the_fermi_level_per_eV_per_atom_of_its_element": {"Sr 4d": 0.63, "Cu 3d": 0.077, "Zn 3d": 0.007}}, "structure": {"cell": {"a": 11.216, "b": 5.783, "c": 7.649, "beta": 128.13}, "sites": [["Sr", "4e", 0, 0.119, 0.25], ["Cu", "8f", 0.0771, 0.3916, 0.9635], ["Zn", "8f", 0.2027, 0.3468, 0.7871]], "relaxed_in": "r²SCAN", "starting_structure": "a calculated one from the Alexandria database"}, "ground_state": {"method": "r²SCAN", "program": "our DFT code", "energy_above_hull_meV_per_atom": 54, "magnetic_order": "none"}, "notes_on_the_results": {"notes": ["Within 1.5 eV of the Fermi level the density of states, per eV and atom and averaged over about 0.1 eV, is highest (0.52) at +0.50 eV. Within 1.5 eV of the Fermi level it is lowest (0.31) at the lower end of that range.", "The rest of the states lies in shells that aren't named, such as most elements' outer s, or in no orbital, as between the atoms. At the Fermi level it is so large that the named shells are a poor description. Most metals' empty p shells aren't projected on, so their neighbours' counts and shares take in part of that weight."]}, "run_times": {"this_property": ["Our DFT code, r²SCAN single point with density of states, 2 runs (10 atoms, 8×8×8 k-mesh, 14×14×14 k-mesh for the density of states): 57 to 63 s each on 16 vCPUs (AMD EPYC).", "Of these, the runs added for the analysis of the shells (methods run: r²SCAN) used 17 vCPU-minutes.", "Of these, the runs added for the analysis of the Fermi level (methods run: r²SCAN) used 15 vCPU-minutes.", "A calculation may also rest on runs that weren't added for it."]}}